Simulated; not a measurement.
{"formula": "Pt2MnAl", "space_group": "I4/mmm", "property": "magnetic ground state among collinear orders", "method": {"name": "r²SCAN", "program": "dft", "known_error": "On metals of V to Ni other than oxides and halides in our tests, it told rightly whether a magnet has a net moment or is an antiferromagnet in 82 of 96, made strong magnets' net moments 14% too large on average, and gave moments to 13 of 22 that have no magnetic order. Its competing phases and elements may have used one too. Put on one zero, their energies agreed within 0.13 meV per atom in nine of ten, but about one magnetic run in fifty ended in another state."}, "notes": ["The moments are spins alone, and a site's is that within a sphere whose radius is about 0.4 of its atom's shortest bond.", "The values with spin–orbit coupling rest on a further run, with no atom moved and the spins started along c. All the others leave it out.", "r²SCAN can give a metal moments that are too large, or that the real one lacks, and can choose the wrong order."], "caution": "Some of these results are doubtful; see the notes after them.", "values": {"magnetic_order": "antiferromagnetic", "kind_of_order_is_decided_in_this_method": false, "net_moment_μB_per_formula_unit": 0.0, "site_moments_μB": {"Mn": [4.02, -4.02]}, "with_spin_orbit": {"sizes_of_spin_moments_μB": {"Mn": 4.0}}, "without_it_on_the_same_k_points": {"sizes_of_spin_moments_μB": {"Mn": 4.01}}, "list_of_orders_from_another_structure_or_filling": [{"order": "the ground state's order (spins opposed in 2/3 of the Mn–Mn pairs at 4.36 Å and 1/3 at 6.17 Å)", "energy_meV_per_magnetic_atom": -1.4}, {"order": "parallel spins", "energy_meV_per_magnetic_atom": 0}, {"order": "spins opposed in half of the Mn–Mn pairs at 4.36 Å and all at 6.17 Å", "energy_meV_per_magnetic_atom": 19.2}, {"order": "spins opposed in 1/3 of the Mn–Mn pairs at 4.36 Å and 1/3 at 6.17 Å", "energy_meV_per_magnetic_atom": 33}]}, "structure": {"cell": {"a": 4.541, "c": 5.687}, "sites": [["Pt", "4d", 0, 0.5, 0.25], ["Mn", "2a", 0, 0, 0], ["Al", "2b", 0, 0, 0.5]], "relaxed_in": "r²SCAN", "starting_structure": "a calculated one from the Materials Project"}, "ground_state": {"method": "r²SCAN", "program": "dft", "energy_above_hull_meV_per_atom": 54}, "notes_on_the_results": {"notes": ["By their coarse meshes of k-points, the list's energies can be several meV off.", "The runs in the list of orders had another structure, spin state or filling of the orbitals than the ground state, so their energies don't measure the coupling of its spins.", "The crystal's relaxation began in space group Fm-3m with 4 atoms in the primitive cell, and didn't keep that symmetry.", "The magnetic order is undecided, since the lowest states are too close to rank with confidence. One of them has a net moment of 4.4 μB per formula unit, and the values are for another. Spins are opposed in half of the Mn–Mn pairs at 4.29 Å and in all at 4.54 Å. The spins form (111) layers 1.4 Å apart, two up and two down. In the usual cubic axes of the undistorted crystal, they are (210) layers.", "This is the lowest state found from five collinear starts. The list's distances and energies, per Mn, are from rougher runs with fewer k-points, on the structure to which parallel spins first relaxed. With the two compared states relaxed and with the full k-points, this state lies 1.9 meV per Mn below parallel spins. The list leaves out further states, from +38 up.", "Parallel spins gain 86 meV per Mn by a distortion that changes the crystal's symmetry, to which an opposed order led, and the comparison allows for that."]}}